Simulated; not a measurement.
{"formula": "NiCuZnGa", "space_group": "F-43m", "property": "orbital make-up of the electronic states", "method": {"name": "r²SCAN, with Löwdin's projections of the states", "program": "our DFT code", "known_error": "In our tests on 61 crystals, our DFT code and VASP agreed within 0.05 eV on a centre and 1 point on a share nine times in ten, but another choice of orbitals often changes a share by 10 to 60% of itself, and typically moves a centre by 0.1 eV, or by 0.3 for an early metal's d and 0.7 for a metal's p."}, "notes": ["Our DFT code projects the states on free atoms' orbitals, made orthogonal by Löwdin's method, and our own script averages over energy, so counts and shares are approximate.", "A shell's centre is the mean energy of the middle 80% of its filled states, over all its element's atoms, and its marks are the means around their 10% and 90% points. Its count includes its share of the bonds, so a formally empty shell has one too.", "In our tests against measurement (in arXiv:1505.05245 and arXiv:2007.11150), r²SCAN put the d states of Zn and Cd 1.6 to 3.2 eV too high.", "Energies are from the Fermi level, and states are counted down to −12 eV, or −17 for Zn 3d, Ga 4s and Ga 4p. A shell may have gaps between its marks, so its centre is a mean and needn't be a level. Weight in a distant band can pull a mark far out, and the centre too.", "Densities of states are of both spins, and are converged to about 5%, except beside narrow peaks and in dips. Those at the Fermi level are averaged over about 0.1 eV, so beside a steep edge they take in its tail.", "The rest of the states lies in shells that aren't named, such as most elements' outer s, or in no orbital, as between the atoms. Most metals' empty p shells aren't projected on, so their neighbours' counts and shares take in part of that weight."], "structure": {"cell": {"a": 5.8}, "sites": [["Ni", "4a", 0, 0, 0], ["Cu", "4b", 0.5, 0.5, 0.5], ["Zn", "4c", 0.25, 0.25, 0.25], ["Ga", "4d", 0.75, 0.75, 0.75]], "relaxed_in": "r²SCAN", "starting_structure": "a calculated one from the Open Quantum Materials Database"}, "values": {"filled_shells": {"Ni 3d": {"electrons_per_atom": 9.0, "centre_eV": -1.89, "lower_mark_eV": -3.5, "upper_mark_eV": -0.9}, "Cu 3d": {"electrons_per_atom": 9.7, "centre_eV": -3.76, "lower_mark_eV": -4.9, "upper_mark_eV": -2.5}, "Zn 3d": {"electrons_per_atom": 10.0, "centre_eV": -7.82, "lower_mark_eV": -8.1, "upper_mark_eV": -7.1}, "Ga 4s": {"electrons_per_atom": 1.4, "centre_eV": -7.64, "lower_mark_eV": -10.2, "upper_mark_eV": -3.0}, "Ga 4p": {"electrons_per_atom": 3.1, "centre_eV": -4.17, "lower_mark_eV": -8.1, "upper_mark_eV": -0.8}}, "states_at_the_fermi_level_per_eV_per_atom": 0.32, "mean_states_per_eV_per_atom_in_ranges_from_the_fermi_level": {"−1.5 to 0 eV": 0.55, "−0.3 to 0 eV": 0.36, "0 to 0.3 eV": 0.3, "0 to 1.5 eV": 0.22}, "shares_at_the_fermi_level_percent": {"Ni 3d": 38, "Ga 4p": 29, "Cu 3d": 7, "Ga 4s": 5, "Zn 3d": 1, "the rest": 20}, "states_at_the_fermi_level_per_eV_per_atom_of_its_element": {"Ni 3d": 0.49, "Cu 3d": 0.085, "Zn 3d": 0.011, "Ga 4s": 0.061, "Ga 4p": 0.37}}, "ground_state": {"method": "r²SCAN", "program": "our DFT code", "energy_above_hull_meV_per_atom": 55, "magnetic_order": "none"}, "notes_on_the_results": {"notes": ["Within 1.5 eV of the Fermi level the density of states, per eV and atom and averaged over about 0.1 eV, is highest (1.40) at the lower end of that range. Within 1.5 eV of the Fermi level it is lowest (0.15) at the upper end of that range."]}, "run_times": {"this_property": ["Our DFT code, r²SCAN single point with density of states (4 atoms, 11×11×11 k-mesh, 20×20×20 k-mesh for the density of states): 22 s on 4 vCPUs (AMD EPYC)."]}}